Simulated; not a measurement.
{"formula": "Sn2TeBr2", "space_group": "R-3m", "property": "spin–orbit splittings at the band edges", "method": {"name": "r²SCAN with spin–orbit coupling", "program": "dft", "known_error": "In our tests on 11 semiconductors with no atom heavier than tellurium, r²SCAN's split-off energies were typically 5% under the measured ones (in Carrier and Wei, arXiv:cond-mat/0403409), while its gaps are usually too narrow, and its spin splittings have had only one test against measurement (Sakano et al., arXiv:1205.3005)."}, "notes": ["The bands, and so the gap, were made self-consistent with spin–orbit coupling, with no atom moved.", "The crystal has an inversion, which with time reversal keeps every level twofold, so no band's spins are split.", "The remaining notes are on the crystal's structure and ground state.", "The gap in r²SCAN+rVV10 is typically 20 to 30% too narrow, by our tests.", "With spin–orbit coupling a gap in r²SCAN+rVV10 is usually too narrow, so it needn't be nearer the real one than the gap without."], "structure": {"cell": {"a": 4.389, "c": 29.721}, "sites": [["Sn", "6c", 0, 0, 0.3972], ["Te", "3a", 0, 0, 0], ["Br", "6c", 0, 0, 0.2155]], "relaxed_in": "r²SCAN+rVV10", "starting_structure": "a calculated one from the Alexandria database"}, "values": {"r²SCAN_gap_without_the_coupling_eV": 1.35, "r²SCAN_gap_with_the_coupling_eV": 1.22, "valence_top_at": "Γ", "conduction_bottom_at": "Γ", "valence_spin_splitting_meV": 0, "valence_spin_splitting_coefficient_α_eV_Å": 0, "conduction_spin_splitting_meV": 0, "conduction_spin_splitting_coefficient_α_eV_Å": 0}, "ground_state": {"method": "r²SCAN+rVV10", "program": "dft", "energy_above_hull_meV_per_atom": 53, "magnetic_order": "none"}, "notes_on_the_results": {"notes": ["Without the coupling, the valence edge at Γ has three levels within 1.24 eV. With it, the second pair of levels there lies 1.03 eV lower than the first, and the third 1.57 eV lower. The closest fit to one threefold level has a split-off energy of 680 meV. That doesn't count as a value, since levels so far apart may be unrelated, and fit by chance.", "Without the coupling, the conduction edge at Γ has three levels within 693 meV. With it, the second pair of levels there lies 652 meV higher than the first, and the third 953 meV higher. The closest fit to one threefold level has a split-off energy of 499 meV. That doesn't count as a value, since levels so far apart may be unrelated, and fit by chance."]}, "run_times": {"this_property": ["r²SCAN single point, 2 runs (5 atoms): 7 s (64 k-points) and 10 s (338 k-points) on 4 vCPUs (Intel Xeon).", "r²SCAN single point with band energies, 2 runs (5 atoms, 64 k-points): 5 s (bands at 7 k-points) and 6 s (bands at 48 k-points) on 4 vCPUs (Intel Xeon).", "r²SCAN+SOC single point with band energies (5 atoms, 64 k-points, with a search for the band edges over many further k-points): 6 s on 16 vCPUs (Intel Xeon).", "Together these used 3.5 vCPU-minutes."]}}